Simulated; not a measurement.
{"formula": "Sm2Mn3Sb4S12", "space_group": "P-1", "property": "the gap in a hybrid made for molecules, with unscreened exchange at long range", "method": {"name": "a long-range corrected hybrid, starting from the crystal as relaxed in r²SCAN", "program": "dft", "settings": {"hybrid": "CAM-B3LYP"}, "run_in": "CAM-B3LYP", "as_run": ["The DFT code calculated the crystal as relaxed in r²SCAN, with no atom moved and in its magnetic order, in CAM-B3LYP, which has 19% exact exchange at short range and 65% at long range, with parameters fitted to molecules."], "in_general": "CAM-B3LYP (Yanai et al., 2004) and LC-ωPBE (Vydrov and Scuseria, 2006) lack a crystal's screening. Spin–orbit coupling and zero-point motion are left out. Allowing for those, in our tests CAM-B3LYP's gaps were 1 to 3 eV too wide in semiconductors and main-group oxides, and LC-ωPBE's 4 to 5, reaching 5 and 7 with partly filled d shells. CAM-B3LYP was within about 1 eV in alkali halides and alkaline-earth fluorides. The DFT code gives the levels and the moments. Our own scripts find the band edges, taking levels between the k-mesh's points from a like hybrid of shorter range.", "caveats": ["The 4f electrons of Sm are held in the core, so these bands lack their levels, some of which may really lie inside a gap.", "Our PAW files hold the 4f electrons of Sm in the core, as those of a trivalent ion, so its 4f moments and levels are left out unless a method treats that shell by name."]}, "notes": ["The DFT code calculated the crystal as relaxed in r²SCAN, with no atom moved and in its magnetic order, in CAM-B3LYP, which has 19% exact exchange at short range and 65% at long range, with parameters fitted to molecules.", "The 4f electrons of Sm are held in the core, so these bands lack their levels, some of which may really lie inside a gap."], "values": {"band_gap_by_CAM-B3LYP_in_eV": 4.23}, "structure": {"cell": {"a": 3.877, "b": 10.202, "c": 12.133, "alpha": 93.6, "beta": 98.51, "gamma": 100.7}, "sites": [["Sm", "2i", 0.1135, 0.3455, 0.8622], ["Mn", "1a", 0, 0, 0], ["Mn", "2i", 0.2229, 0.9937, 0.3822], ["Sb", "2i", 0.2829, 0.7349, 0.8201], ["Sb", "2i", 0.493, 0.3351, 0.5523], ["S", "2i", 0.0832, 0.4712, 0.6526], ["S", "2i", 0.1373, 0.0857, 0.1964], ["S", "2i", 0.187, 0.862, 0.544], ["S", "2i", 0.2677, 0.443, 0.1018], ["S", "2i", 0.4174, 0.8187, 0.024], ["S", "2i", 0.478, 0.1967, 0.7123]], "relaxed_in": "r²SCAN", "starting_structure": "a measured one from the Crystallography Open Database"}, "notes_on_the_results": {"notes": ["Band gap (CAM-B3LYP): 4.23 eV, indirect. The least direct gap is 4.55 eV. That is in the zone of the magnetic cell, which is twice as large as the crystal's primitive cell and folds its bands. r²SCAN's own gap is 1.19 eV, and its least direct gap is 1.43 eV.", "Moments in CAM-B3LYP: Mn1 4.35 (4.24 before), Mn2 4.34 (4.23 before) μB, with a net moment of 0.00 μB per formula unit."]}, "run_times": {"this_calculation": ["CAM-B3LYP single point (42 atoms, 6 k-points, spin-polarised): 5.7 min on 32 vCPUs (AMD EPYC).", "The DFT code, double-range-separated hybrid single point with band energies (42 atoms, 6 k-points, bands at 8 k-points, spin-polarised): 15 min on 32 vCPUs (AMD EPYC).", "Together these used 11 vCPU-hours."]}}